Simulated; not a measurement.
{"formula": "SiO2", "space_group": "C222_1", "property": "dielectric response", "method": {"name": "r²SCAN perturbation theory, at 0 K", "program": "dft", "known_error": "In our tests against measurements, in r²SCAN, electronic permittivities of main-group and closed-shell compounds were typically 4% too high (65 crystals), and static ones under 20 were 4% off (85, mostly measured at room temperature)."}, "notes": ["The indices and the reflectance, at normal incidence, hold well below the gap and above the vibrations, and the polarisability is by Clausius and Mossotti's relation. A single permittivity is a mean over directions, and the single index and the reflectance follow from the mean electronic permittivity. The principal indices are listed lowest first, and the birefringence is their spread.", "Tensors have x along a and y in the plane of a and b, and a Born tensor is that of the atom at its site's listed position, with a row for each direction of the field. An element's sites are numbered in the structure's order.", "The listed frequencies are harmonic, at Γ and transverse, with each degenerate set given once. Stability away from Γ wasn't calculated.", "The static permittivity is for a cell that keeps its shape, so it leaves out any part from a piezoelectric strain.", "The remaining notes are on the crystal's structure and ground state.", "The gap in r²SCAN is typically 20 to 30% too narrow, by our tests."], "caution": "The crystal's structure or ground state is in some doubt; see the notes after the results.", "structure": {"cell": {"a": 4.932, "b": 8.827, "c": 8.202}, "sites": [["Si", "8c", 0.0914, 0.1639, 0.0628], ["O", "4a", 0.1912, 0, 0], ["O", "4b", 0, 0.1544, 0.25], ["O", "8c", 0.1593, 0.2187, 0.549]], "relaxed_in": "r²SCAN", "starting_structure": "a calculated one from the Materials Project"}, "values": {"static_permittivity": 3.85, "electronic_permittivity": 2.15, "ionic_permittivity": 1.7, "refractive_index": 1.47, "principal_refractive_indices": [1.467, 1.467, 1.469], "birefringence": 0.002, "reflectance_below_the_gap": 0.036, "electronic_polarisability_Å3_per_formula_unit": 2.96, "static_permittivity_tensor": [[3.83, 0, 0], [0, 3.87, 0], [0, 0, 3.86]], "electronic_permittivity_tensor": [[2.15, 0, 0], [0, 2.15, 0], [0, 0, 2.16]], "born_charges_e": [{"site": "Si", "mean": 3.36, "tensor": [[3.34, 0.23, 0.13], [-0.19, 3.34, 0], [-0.34, -0.05, 3.39]]}, {"site": "O1", "mean": -1.66, "tensor": [[-1.11, 0, 0], [0, -2.67, -0.55], [0, -0.55, -1.2]]}, {"site": "O2", "mean": -1.72, "tensor": [[-1.15, 0, 0.36], [0, -1.03, 0], [0.58, 0, -2.99]]}, {"site": "O3", "mean": -1.67, "tensor": [[-2.22, -0.74, -0.46], [-0.71, -1.49, -0.26], [-0.47, -0.28, -1.3]]}], "infrared_active_frequencies_cm-1": [52, 65, 126, 226, 254, 336, 340, 377, 422, 429, 446, 450, 462, 500, 699, 780, 784, 809, 1082, 1083, 1087, 1106, 1170, 1184, 1258], "permittivity_that_each_adds": [0.0, 0.0, 0.02, 0.03, 0.02, 0.01, 0.03, 0.0, 0.05, 0.05, 0.15, 0.33, 0.24, 0.12, 0.0, 0.01, 0.03, 0.01, 0.0, 0.2, 0.19, 0.13, 0.05, 0.0, 0.01], "other_optical_frequencies_cm-1": [92, 215, 276, 387, 464, 760, 781, 1086], "highest_polar_longitudinal_frequency_cm-1": 1283}, "measured": ["Measured on SiO2 (amorphous): electronic permittivity 2.098 (extrapolated from visible refractive index, refractive index dispersion).", "Measured on SiO2 (α-quartz, P3121): electronic permittivity 2.4.", "Measured on SiO2 (amorphous): electronic permittivity 2.13.", "Measured on SiO2 (P42/mnm): highest zone-centre phonon 966.2 cm⁻¹ (Raman).", "Measured on SiO2 (rutile (stishovite), P42/mnm): highest zone-centre phonon 967 cm⁻¹ (Raman scattering).", "Measured on SiO2 (α-cristobalite): refractive index 1.484 (single value).", "Measured on SiO2 (quartz): refractive index 1.544 (at 589 nm, uniaxial crystal).", "Measured on SiO2 (amorphous): refractive index 1.46 (infrared).", "Measured: size of the birefringence 0.003 (α-tridymite, at 589 nm).", "Measured: size of the birefringence 0.004 (α-tridymite, at 589 nm).", "Measured on SiO2 (phase not stated): static permittivity 3.9.", "Measured on SiO2 (amorphous, fused quartz): static permittivity 3.9 (at 1 MHz).", "Measured on SiO2 (amorphous, vitreous silica): static permittivity 4."], "ground_state": {"method": "r²SCAN", "program": "dft", "energy_above_hull_meV_per_atom": 9, "magnetic_order": "none"}, "notes_on_the_results": {"notes": ["Of the 1.70 that the ions add to the mean permittivity, 0.33 comes from the vibration at 450 cm⁻¹ (kinetic energy 66% O and 34% Si), 0.24 from that at 462 cm⁻¹ (62% O and 38% Si) and 0.20 from that at 1083 cm⁻¹ (76% O and 24% Si). The lowest vibration that adds 0.1 or more is at 446 cm⁻¹ (59% O and 41% Si), and adds 0.15. The polar vibrations' mean frequency, weighted by what each adds and taken over inverse squares, is 544 cm⁻¹. That leaves out those under 336 cm⁻¹, which together add only 0.08.", "The lowest optical vibration's kinetic energy is 63% O and 37% Si, and the highest one's 78% O and 22% Si.", "The remaining notes are on the crystal's structure and ground state.", "The crystal's relaxation moved far from the starting structure.", "The crystal lies 9 meV per atom above another structure of this formula, a measured one (COD 9005017) in space group P3_221."]}, "run_times": {"this_property": ["r²SCAN DFPT Γ-point phonons, permittivity and Born charges with their ground state (12 atoms, 48 k-points, further k-points of its own for the field's response): 22 s on 16 vCPUs (AMD EPYC)."]}}